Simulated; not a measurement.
{"formula": "Rb3AgF6", "space_group": "P2_1/c", "property": "band gap", "method": {"name": "HSE06, without phonons or spin–orbit coupling", "program": "dft", "known_error": "We have no test on such magnets, and in our tests on 44 magnetic insulators of 3d metals HSE06 missed the measured gap by 0.7 eV on average."}, "notes": ["Whether the gap is direct is judged in the zone of the magnetic cell, which is twice as large as the crystal's primitive cell and folds its bands.", "The remaining notes are on the crystal's structure and ground state.", "r²SCAN can choose the wrong magnetic order, or give one to a crystal that really has none."], "values": {"band_gap_eV": 3.08, "gap_type": "direct", "least_direct_gap_eV": 3.08}, "structure": {"cell": {"a": 6.416, "b": 6.67, "c": 11.158, "beta": 124.8}, "sites": [["Rb", "2a", 0, 0, 0], ["Rb", "4e", 0.2653, 0.0526, 0.7498], ["Ag", "2d", 0.5, 0, 0.5], ["F", "4e", 0.1921, 0.0383, 0.2848], ["F", "4e", 0.2806, 0.6747, 0.0427], ["F", "4e", 0.3894, 0.2426, 0.0568]], "relaxed_in": "r²SCAN", "starting_structure": "a calculated one from the Alexandria database"}, "ground_state": {"method": "r²SCAN", "program": "dft", "energy_above_hull_meV_per_atom": 0, "band_gap_eV": 1.54, "magnetic_order": "antiferromagnetic"}, "run_times": {"this_property": ["HSE06 single point with band energies (40 atoms, 12 k-points, bands at 7 k-points, spin-polarised): 2.5 min on 32 vCPUs (Intel Xeon)."]}}